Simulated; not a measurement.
{"formula": "MgWF6", "space_group": "R-3", "property": "magnetic ordering temperature, exchange couplings and magnons", "method": {"name": "r²SCAN+U (U = 3 eV on W) fit to collinear orders' energies, with a classical Monte Carlo", "program": "The DFT code and UppASD 6.0.2", "known_error": "On oxides and fluorides with a U it was mostly too low, and came within a quarter of the measured ordering temperature for 7 of 9 in our first test but only 1 of 11 in a second, where it gave 0.1 to 2 times the measured one, and it was far too high for a ferromagnetic iodide."}, "notes": ["These values belong to the calculated collinear order, which may well not be the real one, and another order would have others.", "The couplings are from the energies of collinear orders, with the relaxed crystal held. 18 runs were made, in cells of up to 32 atoms. The k-meshes have 24 to 49 points.", "The Curie–Weiss temperature is much rougher than an ordering temperature, and can have the wrong sign where couplings compete.", "A coupling's neighbours are the number of such pairs that an atom of its first site has, on average.", "With the same couplings, quantum spins S would have mean-field and Curie–Weiss temperatures (S + 1)/S times as large as these classical ones.", "With a U the couplings and magnons may still be too strong. Classical spins order too low, which can hide that in the temperature.", "The values leave out spin–orbit coupling.", "The remaining notes are on the crystal's structure and ground state.", "The gap in r²SCAN+U may be too narrow, but a U on Mo or W can also open a gap in a crystal that is really a metal.", "The magnetic orders were compared without spin–orbit coupling, which is strong on W, and can change which is lowest.", "r²SCAN+U can choose the wrong magnetic order, or give one to a crystal that really has none."], "caution": "The crystal's structure or ground state is in some doubt; see the notes after the results.", "values": {"curie_temperature_K": 1.3, "mean_field_temperature_K": 1.7, "curie_weiss_temperature_K": 1.7, "model_keeps_the_order": true, "magnon_bandwidth_meV": 0.68, "spin_wave_stiffness_meV_Å2": 1.9, "exchange_stiffness_pJ_per_m": 0.01, "mean_spins_with_what_they_induce_μB": {"W": 2.0}, "chief_couplings": [{"pair": "W–W", "distance_Å": 5.14, "neighbours": 6, "J_meV": 0.02}, {"pair": "W–W", "distance_Å": 5.54, "neighbours": 6, "J_meV": 0.06}, {"pair": "W–W", "distance_Å": 7.56, "neighbours": 6, "J_meV": 0.0}, {"pair": "W–W", "distance_Å": 9.14, "neighbours": 6, "J_meV": 0.0}]}, "structure": {"cell": {"a": 5.142, "c": 14.021}, "sites": [["Mg", "3a", 0, 0, 0], ["W", "3b", 0, 0, 0.5], ["F", "18f", 0.003, 0.3874, 0.2512]], "relaxed_in": "r²SCAN+U (U = 3 eV on W)", "starting_structure": "a calculated one from the Materials Project"}, "ground_state": {"method": "r²SCAN+U", "program": "dft", "energy_above_hull_meV_per_atom": 0, "magnetic_order": "ferromagnetic", "kind_of_order_is_decided_in_this_method": false}, "notes_on_the_results": {"notes": ["They are fitted to E = −Σ J e·e over pairs of unit vectors, so a positive J favours parallel spins. There are 6 couplings, out to 9.1 Å, which take in those of longer bonds. Of the couplings, 2 are too small to tell from none, and taken as none. The fit misses the energies by 0.00 meV per spin, where those energies span 0.34 meV per spin.", "All of one atom's couplings add up to: W +0.44 meV.", "In the model this order is stable against every small turn, so no spiral, canting or other order lies lower.", "The magnons are from linear spin-wave theory without anisotropy. Their stiffness is the geometric mean of three principal values that run from 1.4 to 3.7 meV Å².", "The remaining notes are on the crystal's structure and ground state.", "The magnetic order is undecided, since the lowest states are too close to rank with confidence."]}, "run_times": {"this_property": ["r²SCAN+U single point, 2 runs (16 atoms, 49 k-points, spin-polarised): 8 to 10 s each on 4 vCPUs (AMD EPYC).", "r²SCAN+U single point, 16 runs (spin-polarised): from 8 s (16 atoms, 48 k-points) to 20 s (32 atoms, 24 k-points) on 16 vCPUs (AMD EPYC), summing to 3.2 min.", "UppASD, classical Heisenberg Monte Carlo temperature scan with the model's ground state and spin waves (1 spin and 12 couplings per cell, supercells of some thousands of spins): 23 s on 16 vCPUs (AMD EPYC).", "Together these used 59 vCPU-minutes."]}}